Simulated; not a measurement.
{"formula": "DyAuAl", "space_group": "Pnma", "property": "Bader charges", "method": {"name": "r²SCAN, with Bader's analysis of the density", "program": "our DFT code", "known_error": "In our tests on ten compounds of lanthanides with 4f in the core, our DFT code's charge on the lanthanide was 0.03 to 0.08 e higher than VASP's, and no other element's differed by more."}, "notes": ["A Bader charge is not an oxidation state: in a salt it's usually smaller, and in an alloy it also counts how the atoms share the space.", "Our own script averages the atoms' charges, and gives any maximum of the density on a bond between two like atoms of a non-metal or metalloid to those atoms.", "Electrons between the atoms, as in an electride, count as an atom's unless the density has a maximum there.", "The values leave out spin–orbit coupling.", "The remaining notes are on the crystal's structure and ground state.", "Dy is calculated as trivalent, with its 4f electrons held in the core, so their moment and levels are left out. Its PAW file is pslibrary's, regenerated with an added f projector that was set by agreement with VASP.", "The ground state's values with spin–orbit coupling are our DFT code's without it, plus the changes that VASP finds in r²SCAN, since our DFT code can't add it with our PAW files that hold 4f electrons in the core."], "structure": {"cell": {"a": 7.187, "b": 4.437, "c": 7.739}, "sites": [["Dy", "4c", 0.0083, 0.25, 0.1977], ["Au", "4c", 0.2871, 0.25, 0.9057], ["Al", "4c", 0.1729, 0.25, 0.5785]], "relaxed_in": "r²SCAN", "starting_structure": "a calculated one from the Materials Project"}, "values": {"mean_charges_e": {"Dy": 1.61, "Au": -2.83, "Al": 1.22}, "mean_basin_volumes_Å3": {"Dy": 17.0, "Au": 33.5, "Al": 11.2}}, "ground_state": {"method": "r²SCAN", "program": "our DFT code", "energy_above_hull_meV_per_atom": 0, "magnetic_order_without_4f_moments": "none"}, "run_times": {"this_property": ["Our DFT code, r²SCAN single point with Bader charges (12 atoms, 360 k-points): 17 s on 16 vCPUs (AMD EPYC)."]}}